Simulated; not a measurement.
{"formula": "FeRuS2", "space_group": "P-4m2", "property": "one free layer's structure and bands, and the energy to peel it off the crystal", "method": {"name": "r²SCAN+rVV10", "program": "dft", "known_error": "Layers with moments or a Hubbard U are all but untested against measurement, and in our tests of r²SCAN+rVV10 on others its exfoliation energies lay within the wide scatter of measurements for three crystals and 35% under the one measurement for a fourth, and of gapless layers only graphene has been compared, whose work function it put 0.3 eV too low."}, "notes": ["The layer's values leave out spin–orbit coupling.", "The free layer keeps the order of spins that it has within the crystal, and no other was tried.", "r²SCAN can give a metal moments that the real one lacks, so the layer's may be false, and so may the bands that it has with them.", "The shortest contact between the crystal's layers is S–S.", "The layer was relaxed with about 14 Å of vacuum between its images, keeping its symmetry, and wasn't tested for distortions or unstable vibrations. Its cell is converged to about 0.3% by its stress, with any steps made between relaxations in fixed cells.", "The space group and the ground state are the bulk crystal's, as are the sizes of the errors in the later notes, though their warnings about the method hold for the layer too.", "The remaining notes are on the crystal's structure and ground state.", "r²SCAN+rVV10 can give a metal moments that are too large, or that the real one lacks, and can choose the wrong order.", "r²SCAN puts the magnetic metals Cr, Fe and Co too low in energy beside many of their compounds, so this crystal's energy above the hull may be too high."], "caution": "The crystal's structure or ground state is in some doubt; see the notes after the results.", "values": {"exfoliation_energy_meV_per_Å2": 25.9, "exfoliation_energy_meV_per_atom": 92, "layer_band_gap_eV": 0.0, "layer_work_function_eV": 4.57, "layer_magnetic_order": "antiferromagnetic", "layer_thickness_between_outermost_nuclei_Å": 2.56, "layer_strain_when_freed_percent": -0.6, "layer_spacing_in_the_crystal_Å": 4.9, "shortest_contact_between_layers_Å": 3.58}, "structure": {"free_layer": {"layer_group_in_its_standard_setting": "p-4m2", "cell": {"a": 5.312, "b": 5.312, "gamma": 90.0}, "columns": ["element", "x", "y", "height_Å", "moment_within_its_sphere_μB"], "atoms": [["Fe", 0.0, 0.5, 0.0, 2.36], ["Fe", 0.5, 0.0, 0.0, -2.36], ["Ru", 0.0, 0.0, 0.0, 0.0], ["Ru", 0.5, 0.5, 0.0, 0.0], ["S", 0.25, 0.75, -1.278, 0.0], ["S", 0.75, 0.25, -1.278, 0.0], ["S", 0.25, 0.25, 1.278, 0.0], ["S", 0.75, 0.75, 1.278, 0.0]], "relaxed_in": "r²SCAN+rVV10"}, "bulk_crystal": {"cell": {"a": 3.779, "c": 4.896}, "sites": [["Fe", "1a", 0, 0, 0], ["Ru", "1b", 0.5, 0.5, 0], ["S", "2g", 0, 0.5, 0.2572]], "relaxed_in": "r²SCAN+rVV10", "starting_structure": "a calculated one from the Alexandria database"}}, "ground_state": {"method": "r²SCAN+rVV10", "program": "dft", "energy_above_hull_meV_per_atom": 190, "magnetic_order": "antiferromagnetic"}, "notes_on_the_results": {"notes": ["The layer's bands touch or nearly do, so in this method any gap is under 0.05 eV.", "The cell given is the layer's magnetic one, with 2 times the area of its chemical cell.", "The remaining notes are on the crystal's structure and ground state.", "The ground state's bands, in r²SCAN+rVV10, touch or overlap only slightly, and that functional can close a real gap."]}, "run_times": {"this_property": ["r²SCAN+rVV10 single point, 2 runs (8 atoms, 1,694 k-points, spin-polarised): 24 to 50 s each on 16 vCPUs (AMD EPYC).", "r²SCAN+rVV10 single point, 2 runs (8 atoms, spin-polarised, cell with vacuum): 18 s (36 k-points) and 31 s (121 k-points) on 4 vCPUs (AMD EPYC).", "r²SCAN+rVV10 relaxation in a fixed cell, 3 runs (8 atoms, 121 k-points, spin-polarised, cell with vacuum): from 13 s to 16 s (both of those: 4 steps) on 16 vCPUs (AMD EPYC), summing to 45 s.", "r²SCAN+rVV10 single point with band energies, 3 runs (8 atoms, 36 k-points, spin-polarised, cell with vacuum): from 14 s to 15 s (both of those: bands at 22 k-points) on 16 vCPUs (AMD EPYC), summing to 44 s.", "r²SCAN+rVV10 single point with band energies (8 atoms, 36 k-points, bands at 5 k-points, spin-polarised, cell with vacuum): 19 s on 4 vCPUs (AMD EPYC).", "Together these used 48 vCPU-minutes."]}}